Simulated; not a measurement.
{"formula": "Cs2Ca2Be3F12", "space_group": "P2_13", "property": "Bader charges", "method": {"name": "r²SCAN, with Bader's analysis of the density", "program": "our DFT code", "known_error": "In our tests on over 100 crystals, our DFT code's and VASP's mean charges of an element differed by 0.01 e in the median, and by about 0.3 e at most, in perchlorates, where our DFT code's match a calculation with all the electrons."}, "notes": ["A Bader charge is not an oxidation state: in a salt it's usually smaller, and in an alloy it also counts how the atoms share the space.", "Our own script averages the atoms' charges, and gives any maximum of the density on a bond between two like atoms of a non-metal or metalloid to those atoms.", "The remaining notes are on the crystal's structure and ground state.", "The gap of a halide in r²SCAN is typically 25 to 35% too narrow, by our tests."], "structure": {"cell": {"a": 10.644}, "sites": [["Cs", "4a", 0.0633, 0.0633, 0.0633], ["Cs", "4a", 0.2944, 0.2944, 0.2944], ["Ca", "4a", 0.5808, 0.5808, 0.5808], ["Ca", "4a", 0.8424, 0.8424, 0.8424], ["Be", "12b", 0.0311, 0.7382, 0.1247], ["F", "12b", 0.0032, 0.1004, 0.3475], ["F", "12b", 0.022, 0.9429, 0.7926], ["F", "12b", 0.012, 0.8175, 0.246], ["F", "12b", 0.0801, 0.169, 0.7496]], "relaxed_in": "r²SCAN", "starting_structure": "a measured one from the Crystallography Open Database"}, "values": {"mean_charges_e": {"Cs": 0.94, "Ca": 1.71, "Be": 1.78, "F": -0.89}, "mean_basin_volumes_Å3": {"Cs": 35.4, "Ca": 11.8, "Be": 1.3, "F": 16.7}}, "ground_state": {"method": "r²SCAN", "program": "our DFT code", "energy_above_hull_meV_per_atom": 0, "magnetic_order": "none"}, "run_times": {"this_property": ["Our DFT code, r²SCAN single point with Bader charges (76 atoms, 32 k-points): 25 s on 16 vCPUs (AMD EPYC)."]}}